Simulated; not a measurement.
{"formula": "BaF2", "space_group": "P-62m", "property": "effective masses", "method": {"name": "r²SCAN without spin–orbit coupling or phonons, as the bare bands' conductivity masses, averaged over each edge's carriers at 300 K", "program": "The DFT code and BoltzTraP2 26.3.1", "known_error": "We have no test on bands as narrow as its holes', whose masses depend strongly on the functional, and whose real carriers often hop as small polarons, while in our tests the electrons' masses of 12 semiconductors were 8% off HSE06's."}, "notes": ["A carrier's mass is the harmonic mean over directions.", "The distance to the next band is the least at one k-point, among the states within 0.1 eV of the edge.", "Spin–orbit coupling splits a degenerate valence top, and can make the holes' density-of-states mass lighter.", "The remaining notes are on the crystal's structure and ground state.", "The gap of a halide in r²SCAN is typically 25 to 35% too narrow, by our tests."], "structure": {"cell": {"a": 6.813, "c": 3.976}, "sites": [["Ba", "1a", 0, 0, 0], ["Ba", "2d", "1/3", "2/3", 0.5], ["F", "3f", 0.4145, 0, 0], ["F", "3g", 0.7434, 0, 0.5]], "relaxed_in": "r²SCAN", "starting_structure": "a calculated one from the Open Quantum Materials Database"}, "values": {"electron_mass_mₑ": 0.63, "electron_masses_by_direction_mₑ": {"in the ab plane": 0.88, "along c": 0.4}, "electron_density_of_states_mass_mₑ": 0.67, "effective_density_of_conduction_states_at_300_K_per_cm3": 1.4e+19, "conduction_bottom_at": "Γ", "distance_to_the_next_conduction_band_eV": 1.19, "hole_mass_mₑ": 5.6, "hole_masses_by_direction_mₑ": {"in the ab plane": 6.9, "along c": 4.0}, "hole_density_of_states_mass_mₑ": 19, "effective_density_of_valence_states_at_300_K_per_cm3": 2.1e+21, "valence_top_at": "Γ", "distance_to_the_next_valence_band_eV": 0.0}, "ground_state": {"method": "r²SCAN", "program": "dft", "energy_above_hull_meV_per_atom": 24, "magnetic_order": "none"}, "notes_on_the_results": {"notes": ["Two bands meet at the valence top, to within 5 meV.", "The remaining notes are on the crystal's structure and ground state.", "The crystal lies 24 meV per atom above another structure of this formula, a measured one (COD 9009004) in space group Fm-3m."]}, "run_times": {"this_property": ["r²SCAN single point with band energies, 2 runs (9 atoms, 96 k-points): 12 s (bands at 42 k-points) and 14 s (bands at 115 k-points) on 4 vCPUs (AMD EPYC).", "r²SCAN single point with band energies, 3 runs (9 atoms, 96 k-points): from 8 s (bands at 188 k-points) to 11 s (bands at 320 k-points) on 16 vCPUs (AMD EPYC), summing to 30 s.", "BoltzTraP2, band interpolation and Boltzmann transport (9 atoms, 9 bands, 321 irreducible k-points): 8 s on 4 vCPUs (AMD EPYC).", "Together these used 10 vCPU-minutes."]}}